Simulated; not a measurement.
{"formula": "ZrNiSi", "space_group": "Pnma", "property": "relaxed structure and formation energy", "method": {"name": "r²SCAN", "program": "dft", "known_error": "On alloys and other crystals with few anions or none in our tests, it missed measured formation enthalpies by 0.05 eV per atom and volumes by 1.5% on average."}, "notes": ["The hull is built from a list of measured and predicted phases of these elements, in the same method. Most of those were relaxed by a learned potential and then loosely by DFT, which in a few left the potential's cell as it was.", "In our tests the cohesive energies of 22 transition metals missed by 0.4 eV per atom on average, and a compound carries its elements' errors in proportion.", "The states at the Fermi level are averaged over about 0.1 eV.", "The formation energy is relative to ω-Zr (lower in r²SCAN than its usual form), ferromagnetic fcc Ni and diamond Si."], "caution": "Some of these results are doubtful; see the notes after them.", "structure": {"cell": {"a": 6.467, "b": 3.799, "c": 7.252}, "sites": [["Zr", "4c", 0.0152, 0.25, 0.187], ["Ni", "4c", 0.1396, 0.25, 0.5613], ["Si", "4c", 0.2747, 0.25, 0.8885]], "relaxed_in": "r²SCAN", "before_relaxation": {"source": "a calculated one from the Materials Project", "space_group": "Pnma", "cell": {"a": 6.466, "b": 3.798, "c": 7.253}, "sites": [["Zr", "4c", 0.0153, 0.25, 0.1867], ["Ni", "4c", 0.1394, 0.25, 0.5611], ["Si", "4c", 0.2744, 0.25, 0.888]]}}, "values": {"formation_energy_eV_per_atom": -0.936, "energy_above_hull_meV_per_atom": 0, "cohesive_energy_eV_per_atom": 5.94, "band_gap_eV": 0.0, "states_at_fermi_level_per_eV_per_atom": 0.16, "unenhanced_sommerfeld_coefficient_mJ_per_K2_per_mol_of_atoms": 0.37, "density_g_per_cm3": 6.63, "volume_Å3_per_atom": 14.85, "magnetic_order": "none", "dimensions_of_bonding": 3, "is_polar": false, "nearest_neighbours_Å": {"Ni–Si": 2.34, "Zr–Si": 2.72}, "neighbours": {"Zr": "5 Si (2 at 2.72, 1 at 2.74 and 2 at 2.76 Å), 6 Ni at 2.82 to 3.07 Å and 4 Zr (2 at 3.32 and 2 at 3.36 Å)", "Ni": "4 Si (2 at 2.34, 1 at 2.39 and 1 at 2.53 Å), 2 Ni at 2.77 Å and 6 Zr at 2.82 to 3.07 Å", "Si": "4 Ni (2 at 2.34, 1 at 2.39 and 1 at 2.53 Å) and 5 Zr (2 at 2.72, 1 at 2.74 and 2 at 2.76 Å)"}, "shortest_distances_of_other_pairs_Å": {"Si–Si": 3.8}, "lowest_mixture_of_other_formulas": [{"formula": "Zr3Ni2Si3", "space_group": "Cmcm", "share_of_atoms": 0.721, "formation_energy_eV_per_atom": -0.952, "structure_is_by_analogy": true}, {"formula": "Zr6Ni16Si7", "space_group": "Fm-3m", "share_of_atoms": 0.261, "formation_energy_eV_per_atom": -0.787, "structure_is_from": "the Materials Project"}, {"formula": "ZrNi", "space_group": "Cmcm", "share_of_atoms": 0.018, "formation_energy_eV_per_atom": -0.456, "structure_is_from": "the Materials Project"}], "energy_above_that_mixture_meV_per_atom": -36}, "notes_on_the_results": {"notes": ["DFT reaches this structure both by itself and after a learned potential has taken the relaxation's first steps. No distortion of lower symmetry was looked for, except any that an order of spins or orbitals brings, so the crystal may be unstable against one.", "Learned potentials relaxed some other structures of this formula and put them higher, and DFT didn't calculate them, so one may still be lower.", "No lower state came from starting with parallel spins.", "It has no gap, as the valence and conduction bands overlap, by at least 0.35 eV."]}, "run_times": {"relaxation_and_ground_state": ["r²SCAN single point, 6 runs (12 atoms): from 12 s (200 k-points, light settings) to 89 s (200 k-points, spin-polarised, light settings) on 4 vCPUs, summing to 4.1 min.", "r²SCAN relaxation, 2 runs (12 atoms, 224 k-points, spin-polarised, 13 steps): 40 s each on one H100 GPU.", "r²SCAN relaxation (12 atoms, 90 k-points, 2 steps): 13 s on 4 vCPUs (AMD EPYC 9R45).", "r²SCAN single point with band energies, 3 runs (12 atoms, 270 k-points): from 35 s (bands at 7 k-points) to 80 s (bands at 14 k-points) on 4 vCPUs, summing to 3.2 min.", "r²SCAN single point with band energies (12 atoms, 270 k-points, bands at 693 k-points): 7 s on one H100 GPU.", "Together these used 30 vCPU-minutes and 87 s of an H100."]}}